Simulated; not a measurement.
{"formula": "PtS2", "space_group": "R-3m", "property": "dielectric response", "method": {"name": "r²SCAN perturbation theory for the field, and r²SCAN+rVV10 finite displacements for the vibrations, at 0 K", "program": "dft", "known_error": "In our tests against measurements, in r²SCAN, electronic permittivities over 5, in transition metals' compounds, were typically 16% too high (12 crystals), and static ones under 20 in those compounds were 13% off (10, mostly measured at room temperature)."}, "notes": ["In our tests on crystals that have gaps under 1.5 eV and no Pb or Bi, the electronic permittivity was up to 40% off.", "The indices and the reflectance, at normal incidence, hold well below the gap and above the vibrations, and the polarisability is by Clausius and Mossotti's relation. A single permittivity is a mean over directions, and the single index and the reflectance follow from the mean electronic permittivity. The principal indices are listed lowest first, and the birefringence is their spread.", "Tensors have x along a and y in the plane of a and b, and a Born tensor is that of the atom at its site's listed position, with a row for each direction of the field.", "The listed frequencies are harmonic, at Γ and transverse, with each degenerate set given once. Stability away from Γ wasn't calculated.", "The values leave out spin–orbit coupling.", "The remaining notes are on the crystal's structure and ground state.", "The gap in r²SCAN+rVV10 is typically 20 to 30% too narrow, by our tests."], "caution": "Some of these results are doubtful; see the notes after them.", "values": {"static_permittivity": 12.1, "electronic_permittivity": 11.3, "ionic_permittivity": 0.87, "refractive_index": 3.35, "principal_refractive_indices": [2.484, 3.714, 3.714], "birefringence": 1.23, "reflectance_below_the_gap": 0.292, "electronic_polarisability_Å3_per_formula_unit": 11.0, "static_permittivity_tensor": [[15.1, 0, 0], [0, 15.1, 0], [0, 0, 6.17]], "electronic_permittivity_tensor": [[13.8, 0, 0], [0, 13.8, 0], [0, 0, 6.17]], "born_charges_e": [{"site": "Pt", "mean": 1.85, "tensor": [[2.77, 0, 0], [0, 2.77, 0], [0, 0, 0.02]]}, {"site": "S", "mean": -0.93, "tensor": [[-1.38, 0, 0], [0, -1.38, 0], [0, 0, -0.01]]}], "infrared_active_frequencies_cm-1": [317, 327], "permittivity_that_each_adds": [0.87, 0.0], "other_optical_frequencies_cm-1": [301, 346], "highest_polar_longitudinal_frequency_cm-1": 332}, "measured": ["Measured on PtS2 (P-3m1): highest zone-centre phonon 343 cm⁻¹ (film, Raman)."], "structure": {"cell": {"a": 3.529, "c": 16.569}, "sites": [["Pt", "3a", 0, 0, 0], ["S", "6c", 0, 0, 0.2583]], "relaxed_in": "r²SCAN+rVV10", "starting_structure": "a calculated one from the Open Quantum Materials Database"}, "ground_state": {"method": "r²SCAN+rVV10", "program": "dft", "energy_above_hull_meV_per_atom": 9, "magnetic_order": "none"}, "notes_on_the_results": {"notes": ["The least direct gap is only 1.35 eV in r²SCAN+rVV10, whose gaps are usually too narrow, so the electronic permittivity and the figures that grow with it may be too large. In our tests r²SCAN's ε∞ was 7% above measurement in GaAs, but 29% in Cu₂O, whose band edge has d states.", "Of the 0.87 that the ions add to the mean permittivity, 0.87 comes from the vibration at 317 cm⁻¹ (kinetic energy 75% S and 25% Pt). The polar vibrations' mean frequency, weighted by what each adds and taken over inverse squares, is 317 cm⁻¹.", "The lowest optical vibration's kinetic energy is 100% S, and the highest one's 100% S.", "The structure's symmetry forbids piezoelectricity.", "The remaining notes are on the crystal's structure and ground state.", "The crystal lies 9 meV per atom above another structure of this formula, a measured one (COD 1541044) in space group P-3m1."]}, "run_times": {"this_property": ["r²SCAN+rVV10 finite-difference Γ-point phonons with their ground state (3 atoms, 392 k-points): 11 s on 16 vCPUs (AMD EPYC).", "r²SCAN DFPT permittivity and Born charges with their ground state (3 atoms, 392 k-points, further k-points of its own for the field's response): 21 s on 4 vCPUs (AMD EPYC).", "Together these used 4.3 vCPU-minutes."]}}